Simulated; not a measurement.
{"material": "amorphous In₆₇Mg₁₉W₁₄ oxide", "nominal_atomic_percent": {"In": 25.62, "Mg": 7.27, "O": 61.76, "W": 5.35}, "how_its_cells_were_made": "The learned potential PET-MAD-S 1.6 cooled 6 melts of about 101 atoms (starting temperature 3200 to 3400 K) at 70 to 75 K/ps, with its pressure corrected to DFT's, to 45% of their starting temperature, and then to 300 K in a few ps. VASP, in r²SCAN+rVV10 without spin, then relaxed each glass's atoms and volume at 0 K. Springs kept the hot anions from pairing. So fast a quench leaves more disorder than a real glass has, and the composition may really crystallise or unmix.", "cell": "Number 3 of 6. One cell's values scatter about the glass's.", "atoms_in_the_cell": {"In": 26, "Mg": 8, "O": 62, "W": 5}, "structure": {"method": "A learned potential's quench, last relaxed in r²SCAN+rVV10 by our DFT code.", "cubic_cell_side_angstrom": 11.014, "positions_angstrom": {"In": [[8.29, 9.59, 0.38], [0.58, 2.16, 7.94], [4.24, 2.68, 7.61], [2.52, 2.78, 10.54], [4.93, 0.58, 0.51], [7.6, 7.35, 8.97], [9.19, 4.33, 3.7], [3.74, 7.67, 7.68], [5.92, 10.58, 8.58], [9.35, 6.56, 6.17], [0.18, 8.45, 8.68], [1.18, 8.34, 5.6], [5.08, 5.38, 9.95], [1.13, 6.21, 3.1], [6.05, 9.63, 3.23], [10.11, 6.84, 0.61], [4.03, 7.16, 3.81], [2.78, 10.67, 8.61], [6.64, 4.91, 6.87], [9.44, 8.85, 3.53], [6.3, 2.05, 4.37], [6.36, 7.98, 5.84], [9.75, 1.14, 2.93], [5.33, 8.36, 0.16], [1.98, 5.85, 10.54], [1.65, 5.46, 7.06]], "Mg": [[7.04, 6.73, 1.9], [4.35, 4.47, 4.87], [4.25, 10.4, 5.79], [2.41, 8.69, 0.21], [0.04, 3.92, 0.84], [9.82, 4.59, 8.87], [3.51, 3.71, 2.16], [7.01, 2.68, 9.57]], "O": [[3.73, 7.12, 10.72], [7.69, 11.01, 7.46], [8.34, 5.57, 8.1], [3.13, 5.4, 3.34], [0.32, 9.76, 4.25], [10.45, 5.2, 2.25], [8.66, 7.82, 1.64], [7.51, 8.38, 4.1], [1.98, 6.89, 8.69], [10.46, 9.81, 7.08], [0.09, 7.14, 7.04], [5.77, 1.26, 9.74], [2.91, 10.94, 4.33], [5.62, 3.21, 6.0], [10.45, 7.2, 4.37], [8.96, 2.79, 9.18], [0.42, 2.79, 10.16], [10.75, 5.35, 10.4], [0.85, 4.86, 4.94], [8.37, 4.92, 5.47], [10.74, 2.72, 4.02], [2.52, 2.73, 3.65], [9.83, 1.63, 6.78], [1.45, 9.56, 9.79], [6.65, 6.61, 10.85], [5.24, 9.11, 7.26], [4.39, 0.6, 7.36], [5.54, 6.55, 8.19], [1.12, 7.27, 1.02], [5.08, 4.3, 0.86], [9.53, 8.15, 9.96], [2.48, 9.4, 6.96], [2.93, 9.8, 1.72], [6.22, 10.05, 1.22], [2.79, 6.85, 5.96], [8.93, 10.92, 4.79], [2.89, 3.82, 6.23], [3.22, 4.42, 9.4], [5.38, 7.69, 2.24], [0.84, 0.49, 2.45], [4.75, 8.81, 4.71], [0.18, 4.14, 7.59], [2.5, 1.74, 8.72], [10.0, 2.23, 1.09], [4.2, 9.99, 10.13], [5.53, 6.07, 5.36], [10.71, 0.57, 9.2], [8.09, 8.03, 6.96], [9.2, 10.36, 2.11], [1.96, 4.3, 0.98], [7.51, 3.57, 0.21], [2.09, 8.15, 3.59], [1.37, 1.67, 6.03], [7.47, 4.96, 2.52], [5.23, 3.54, 3.31], [5.82, 3.83, 8.58], [6.91, 9.14, 9.82], [5.8, 0.15, 4.61], [8.08, 2.55, 3.34], [3.47, 1.88, 1.04], [6.26, 1.73, 1.77], [8.46, 0.53, 10.66]], "W": [[9.22, 11.01, 6.56], [9.81, 1.65, 10.31], [6.53, 3.53, 1.71], [1.36, 3.07, 4.89], [1.86, 10.22, 3.15]]}}, "density": {"method": "The volume that VASP's r²SCAN+rVV10 gave after the learned potential's quench.", "known_error": "It was 4% from the measured density (root mean square) in 45 oxide glasses and dense films.", "g_per_cm3": 6.33}, "thermal_conductivity": {"method": "Calculated by the harmonic theory of Allen and Feldman, in r²SCAN+rVV10 without spin, by our plane-wave PAW DFT code. That relaxed the cell's atoms again at its volume, to 0.003 eV/Å, and found its force constants by perturbation theory, at 500 eV and Γ. They were interpolated to 4×4×4 wavevectors, with the long-ranged forces of the Born charges. A mode's diffusivity sums its couplings to the others by the heat flux, and we gave that sum's delta function a Gaussian's standard deviation of 1 meV, which is four spacings of the lower half of the modes. The modes have Bose–Einstein statistics, and the structure is frozen at every temperature. Anharmonicity, the long free paths of sound waves, any electrons' heat and a film's interfaces are left out.", "known_error": "It usually reads low, and it failed its check on films. For about 55 bulk oxide glasses at room temperature, it gave a median 0.8 of the measured value, and 0.65 to 1.1 for eight in ten. About a quarter of those were measured as diffusivities, which we multiplied by our own heat capacities. For 19 oxide and nitride films the median was 0.8 too, but that range was 0.5 to 1.6, and it predicted the changes between one laboratory's films no better than assuming none. In–Zn and In–Ga–Zn oxides read 0.45 to 0.75, and no oxide of Hf or Zr could be checked. Other temperatures are nearly unchecked, and the cold values can be much lower still, as Si₃N₄'s was at 100 K.", "at_300_k_w_per_m_k": 0.707, "along_x_y_and_z_at_300_k_w_per_m_k": [0.697, 0.686, 0.738], "by_temperature_w_per_m_k": {"100 K": 0.394, "150 K": 0.522, "200 K": 0.608, "250 K": 0.667, "300 K": 0.707, "400 K": 0.755, "500 K": 0.781, "600 K": 0.796}}, "dielectric_response": {"method": "Perturbation theory in r²SCAN+rVV10 by our DFT code, on a shifted 2×2×2 mesh, with the ions' part from the harmonic modes at Γ. One soft mode can dominate that part in a cell.", "known_error": "These weren't themselves checked against measurements. In 356 oxide cells both constants were a median 2% above those of a method in VASP, whose static constant erred by about 25% against measured oxides. That one was 1.6 to 1.8 times too high for five of nine films with much La or Zr, and only 0.4 to 0.6 of the four highest measured constants, those of Nb₂O₅, SrTa₂O₆, LaLuO₃ and a bismuth borate.", "electronic_dielectric_constant": 4.07, "static_dielectric_constant": 13.7, "mean_born_charges_e": {"In": 3.26, "Mg": 2.11, "O": -2.05, "W": 5.04}}, "run_times": ["r²SCAN+rVV10 relaxation, perturbation theory with a field and Allen–Feldman sums in our DFT code (101 atoms): 664 s on 16 vCPUs (AMD EPYC)."]}